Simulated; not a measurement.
{"formula": "KPdInCl6", "space_group": "P312", "property": "magnetic ground state among collinear orders", "method": {"name": "r²SCAN+rVV10", "program": "dft", "known_error": "On insulators without a U in our tests, it told rightly whether a magnet has a net moment or is an antiferromagnet in 124 of 135, missed measured ordered moments by 0.4 μB on average, and gave an order to 9 of 22 that really have none. Its competing phases and elements may have used any of our builds. Put on one zero, their energies agreed within 0.13 meV per atom in nine of ten, but about one magnetic run in fifty ended in another state."}, "notes": ["The moments are spins alone, and a site's is that within a sphere whose radius is about 0.4 of its atom's shortest bond.", "Without a U, the gap in r²SCAN+rVV10 of a compound with moments on an open d shell can be several times too narrow."], "caution": "Some of these results are doubtful; see the notes after them.", "structure": {"cell": {"a": 6.514, "c": 6.756}, "sites": [["K", "1a", 0, 0, 0], ["Pd", "1d", "1/3", "2/3", 0.5], ["In", "1f", "2/3", "1/3", 0.5], ["Cl", "6l", 0.001, 0.3664, 0.713]], "relaxed_in": "r²SCAN+rVV10", "starting_structure": "a calculated one from the Alexandria database"}, "values": {"magnetic_order": "antiferromagnetic", "kind_of_order_is_decided_in_this_method": true, "net_moment_μB_per_formula_unit": 0.0, "site_moments_μB": {"Pd": [1.25, -1.25], "Cl": [0.1, -0.1]}, "list_of_orders": [{"order": "the ground state's order (spins opposed in 2/3 of the Pd–Pd pairs at 6.51 Å and none at 6.76 Å)", "energy_meV_per_magnetic_atom": -0.9}, {"order": "spins opposed in none of the Pd–Pd pairs at 6.51 Å and all at 6.76 Å", "energy_meV_per_magnetic_atom": -0.8}, {"order": "spins opposed in 2/3 of the Pd–Pd pairs at 6.51 Å and all at 6.76 Å", "energy_meV_per_magnetic_atom": -0.7}, {"order": "parallel spins", "energy_meV_per_magnetic_atom": 0}]}, "ground_state": {"method": "r²SCAN+rVV10", "program": "dft", "energy_above_hull_meV_per_atom": 35}, "notes_on_the_results": {"notes": ["By their coarse meshes of k-points, the list's energies can be several meV off.", "The lowest orders that were compared lie within 1 meV per magnetic atom of each other, so in this method the crystal would order only below about 10 K, if at all, unless other pairs of spins couple more strongly.", "Spins are opposed in 2/3 of the Pd–Pd pairs at 6.51 Å and in none at 6.76 Å. The spins form alternating (100) layers, 5.6 Å apart. With its spins parallel, the net moment is 2.00 μB per formula unit, which counts the spin outside the spheres too.", "This is the lowest state found from five collinear starts. The list's distances and energies, per Pd, are from rougher runs with fewer k-points, on the structure relaxed from parallel spins. With the full k-points, and relaxed only where that promised a gain, this state lies 0.9 meV per Pd below parallel spins. Relaxing this order promised next to no gain, so its structure is the one to which the parallel start relaxed. The list leaves out the state without moments, which lies at +779."]}}